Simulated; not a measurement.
{"formula": "CaMg(AsO4)F", "space_group": "C2/c", "property": "spin–orbit splittings at the band edges", "method": {"name": "r²SCAN with spin–orbit coupling", "program": "dft", "known_error": "In our tests on 11 semiconductors with no atom heavier than tellurium, r²SCAN's split-off energies were typically 5% under the measured ones (in Carrier and Wei, arXiv:cond-mat/0403409), while its gaps are usually too narrow, and its spin splittings have had only one test against measurement (Sakano et al., arXiv:1205.3005)."}, "notes": ["The bands, and so the gap, were made self-consistent with spin–orbit coupling, with no atom moved.", "The crystal has an inversion, which with time reversal keeps every level twofold, so no band's spins are split.", "The remaining notes are on the crystal's structure and ground state.", "The gap in r²SCAN is typically 20 to 30% too narrow, by our tests."], "structure": {"cell": {"a": 6.698, "b": 8.944, "c": 7.066, "beta": 113.42}, "sites": [["Ca", "4e", 0, 0.3322, 0.25], ["Mg", "4a", 0, 0, 0], ["As", "4e", 0, 0.6787, 0.25], ["O", "8f", 0.1133, 0.2152, 0.6203], ["O", "8f", 0.179, 0.438, 0.9231], ["F", "4e", 0, 0.0818, 0.25]], "relaxed_in": "r²SCAN", "starting_structure": "a calculated one from the Materials Project"}, "values": {"r²SCAN_gap_without_the_coupling_eV": 5.11, "r²SCAN_gap_with_the_coupling_eV": 5.11, "valence_top_at": "Γ", "conduction_bottom_at": "Γ", "valence_spin_splitting_meV": 0, "valence_spin_splitting_coefficient_α_eV_Å": 0, "conduction_spin_splitting_meV": 0, "conduction_spin_splitting_coefficient_α_eV_Å": 0}, "ground_state": {"method": "r²SCAN", "program": "dft", "energy_above_hull_meV_per_atom": 0, "magnetic_order": "none"}, "notes_on_the_results": {"notes": ["Without the coupling, the valence edge at Γ has three levels within 120 meV. With it, the second pair of levels there lies 94 meV lower than the first, and the third 121 meV lower. The closest fit to one threefold level has a split-off energy of 14 meV. That doesn't count as a value, since unrelated levels can fit so small an energy by chance.", "Without the coupling, the conduction edge isn't a threefold level that lies clear of the other bands, so it gets no split-off energy.", "The remaining notes are on the crystal's structure and ground state.", "The crystal's relaxation began in space group Cc with 16 atoms in the primitive cell, and ended within 0.03 Å of the higher symmetry of space group C2/c."]}, "run_times": {"this_property": ["r²SCAN+SOC single point with band energies (16 atoms, 48 k-points, with a search for the band edges over many further k-points): 20 s on 16 vCPUs (AMD EPYC)."]}}